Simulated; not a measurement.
{"formula": "Fe3GaAs", "space_group": "P-6m2", "property": "orbital make-up of the electronic states", "method": {"name": "r²SCAN, with Löwdin's projections of the states", "program": "our DFT code", "known_error": "In our tests on 61 crystals, our DFT code and VASP agreed within 0.05 eV on a centre and 1 point on a share nine times in ten, but another choice of orbitals often changes a share by 10 to 60% of itself, and typically moves a centre by 0.1 eV, or by 0.3 for an early metal's d and 0.7 for a metal's p."}, "notes": ["Our DFT code projects the states on free atoms' orbitals, made orthogonal by Löwdin's method, and our own script averages over energy, so counts and shares are approximate.", "A shell's centre is the mean energy of the middle 80% of its filled states, over all its element's atoms, and its marks are the means around their 10% and 90% points. Its count includes its share of the bonds, so a formally empty shell has one too.", "Energies are from the Fermi level, and states are counted down to −12 eV, or −17 for Ga 4s, Ga 4p, As 4s and As 4p. A shell may have gaps between its marks, so its centre is a mean and needn't be a level. Weight in a distant band can pull a mark far out, and the centre too.", "Densities of states are of both spins, and are converged to about 5%, except beside narrow peaks and in dips. Those at the Fermi level are averaged over about 0.1 eV, so beside a steep edge they take in its tail.", "The rest of the states lies in shells that aren't named, such as most elements' outer s, or in no orbital, as between the atoms. Most metals' empty p shells aren't projected on, so their neighbours' counts and shares take in part of that weight.", "The remaining notes are on the crystal's structure and ground state.", "r²SCAN puts the magnetic metals Cr, Fe and Co too low in energy beside many of their compounds, so one that has been made can seem unstable, most of all where that element is among its competing phases.", "r²SCAN can give a metal moments that are too large, or that the real one lacks, and can choose the wrong order."], "structure": {"cell": {"a": 4.057, "c": 4.902}, "sites": [["Fe", "1a", 0, 0, 0], ["Fe", "2h", "1/3", "2/3", 0.249], ["Ga", "1e", "2/3", "1/3", 0], ["As", "1b", 0, 0, 0.5]], "relaxed_in": "r²SCAN", "starting_structure": "a calculated one from the Alexandria database"}, "values": {"filled_shells": {"Fe 3d": {"electrons_per_atom": 6.8, "centre_eV": -2.74, "lower_mark_eV": -4.8, "upper_mark_eV": -0.9}, "Ga 4s": {"electrons_per_atom": 1.3, "centre_eV": -7.44, "lower_mark_eV": -9.0, "upper_mark_eV": -3.2}, "Ga 4p": {"electrons_per_atom": 2.5, "centre_eV": -3.9, "lower_mark_eV": null, "upper_mark_eV": -1.1}, "As 4s": {"electrons_per_atom": 1.7, "centre_eV": -11.75, "lower_mark_eV": -12.7, "upper_mark_eV": -6.3}, "As 4p": {"electrons_per_atom": 3.9, "centre_eV": -4.08, "lower_mark_eV": -6.6, "upper_mark_eV": -1.1}}, "states_at_the_fermi_level_per_eV_per_atom": 0.5, "mean_states_per_eV_per_atom_in_ranges_from_the_fermi_level": {"−1.5 to 0 eV": 0.8, "−0.3 to 0 eV": 0.39, "0 to 0.3 eV": 0.5, "0 to 1.5 eV": 0.7}, "shares_at_the_fermi_level_percent": {"Fe 3d": 74, "As 4p": 11, "Ga 4p": 7, "Ga 4s": 2, "As 4s": 1, "the rest": 5}, "states_at_the_fermi_level_per_eV_per_atom_of_its_element": {"Fe 3d": 0.62, "Ga 4s": 0.041, "Ga 4p": 0.19, "As 4s": 0.026, "As 4p": 0.27}}, "ground_state": {"method": "r²SCAN", "program": "our DFT code", "energy_above_hull_meV_per_atom": 119, "magnetic_order": "ferromagnetic"}, "notes_on_the_results": {"notes": ["Part of Ga 4p lies far down, among the s bands, which pull its lower mark down to −8.1 eV, so that isn't given as a value.", "Within 1.5 eV of the Fermi level the density of states, per eV and atom and averaged over about 0.1 eV, is highest (1.27) at −1.30 eV. It stays above half of that from −2.83 to −0.53 eV, which reaches beyond those 1.5 eV. Within 1.5 eV of the Fermi level it is lowest (0.34) at −0.20 eV."]}, "run_times": {"this_property": ["Our DFT code, r²SCAN single point with density of states (5 atoms, 700 k-points, 5,054-point k-mesh for the density of states, spin-polarised): 28 s on 16 vCPUs (AMD EPYC)."]}}